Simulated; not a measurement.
{"formula": "BaCaCrF7", "space_group": "P2/c", "property": "orbital make-up of the electronic states", "method": {"name": "r²SCAN+U (U = 1 eV on Cr), with Löwdin's projections of the states", "program": "our DFT code", "known_error": "In our tests on eleven compounds of Cr to Ni, VASP's U, which acts on other orbitals than our DFT code's, gave the d states 1 to 9 points more of the valence edge, in one made the lowest empty state another band's, and moved the d states' centre up by up to 0.4 eV and the anion's p down by up to 0.6 in the five where those were compared, while another choice of orbitals often changes a share by 10 to 60% of itself."}, "notes": ["Our DFT code projects the states on free atoms' orbitals, made orthogonal by Löwdin's method, and our own script averages over energy, so counts and shares are approximate.", "A shell's centre is the mean energy of the middle 80% of its filled states, over all its element's atoms, and its marks are the means around their 10% and 90% points. Its count includes its share of the bonds, so a formally empty shell has one too.", "What a shell has below the lowest energy that is counted, as in the 2s bands of N, O and F, is left out, so its count can be short.", "Energies are from the valence-band top, and states are counted down to −12 eV, or −17 for Ba 5p. A shell may have gaps between its marks, so its centre is a mean and needn't be a level. Weight in a distant band can pull a mark far out, and the centre too.", "The U lowers the filled states of the shell that it acts on and raises the empty ones, so these figures depend on its size.", "The shares of the highest filled and the lowest empty state are means over any states that are degenerate with them. Those within 0.3 eV can differ, since a flatter band nearby can outweigh that state.", "The rest of the states lies in shells that aren't named, such as most elements' outer s, or in no orbital, as between the atoms. Most metals' empty p shells aren't projected on, so their neighbours' counts and shares take in part of that weight.", "The empty d shells of Ba and Ca are projected on for the shares, and not for the counts.", "The d shells of Ba and Ca are wide enough to take in part of the neighbours' states, so their weight in the filled states can be too high.", "These states are calculated without spin–orbit coupling, which would split Ba 5p.", "The remaining notes are on the crystal's structure and ground state.", "In our tests on five chlorides and bromides, the gap in r²SCAN with a U was up to 1.5 eV too narrow. We have tested no fluoride, whose gap may be several eV too narrow.", "r²SCAN+U can choose the wrong magnetic order, or give one to a crystal that really has none."], "caution": "The crystal's structure or ground state is in some doubt; see the notes after the results.", "structure": {"cell": {"a": 5.409, "b": 5.429, "c": 19.609, "beta": 103.84}, "sites": [["Ba", "4g", 0.1825, 0.2413, 0.4316], ["Ca", "2e", 0, 0.6746, 0.25], ["Ca", "2f", 0.5, 0.2062, 0.25], ["Cr", "4g", 0.3159, 0.2238, 0.6195], ["F", "4g", 0.0055, 0.2845, 0.9436], ["F", "4g", 0.1487, 0.0235, 0.6774], ["F", "4g", 0.2352, 0.3699, 0.3093], ["F", "4g", 0.2502, 0.4973, 0.675], ["F", "4g", 0.3417, 0.0563, 0.0632], ["F", "4g", 0.3733, 0.1307, 0.8155], ["F", "4g", 0.4683, 0.4091, 0.5605]], "relaxed_in": "r²SCAN+U (U = 1 eV on Cr)", "starting_structure": "a calculated one from the Materials Project"}, "values": {"filled_shells": {"Ba 5p": {"electrons_per_atom": 6.0, "centre_eV": -10.31, "lower_mark_eV": -10.4, "upper_mark_eV": -9.3}, "Cr 3d": {"electrons_per_atom": 3.9, "centre_eV": -2.03, "lower_mark_eV": -4.9, "upper_mark_eV": -0.1}, "F 2p": {"electrons_per_atom": 5.7, "centre_eV": -3.43, "lower_mark_eV": -4.9, "upper_mark_eV": -2.2}}, "shares_within_0.3_eV_of_the_valence_band_top_percent": {"Cr 3d": 70, "F 2p": 26, "Ba 5d": 1, "the rest": 3}, "shares_within_0.3_eV_of_the_conduction_band_bottom_percent": {"Cr 3d": 72, "F 2p": 19, "Ba 5d": 1, "Ca 3d": 1, "the rest": 7}, "shares_of_the_highest_filled_state_percent": {"Cr 3d": 68, "F 2p": 29, "the rest": 2}, "shares_of_the_lowest_empty_state_percent": {"Cr 3d": 74, "F 2p": 16, "Ba 5d": 2, "the rest": 8}, "other_spins_edge_below_the_valence_band_top_eV": 1.7, "other_spins_edge_above_the_conduction_band_bottom_eV": 0.83, "top_and_bottom_have_opposite_spins": false}, "ground_state": {"method": "r²SCAN+U", "program": "our DFT code", "energy_above_hull_meV_per_atom": 2, "magnetic_order": "ferromagnetic", "kind_of_order_is_decided_in_this_method": false}, "notes_on_the_results": {"notes": ["The highest energy at which Ba 5p holds most of the states is −10.14 eV, and the next band begins 4.70 eV above that.", "The remaining notes are on the crystal's structure and ground state.", "The magnetic order is undecided, since the lowest states are too close to rank with confidence.", "The gap depends on the order: in r²SCAN+U and on the same k-points, another state, with opposed spins and no net moment, has a gap that is 0.07 eV wider."]}, "run_times": {"this_property": ["Our DFT code, r²SCAN+U single point with density of states, 2 runs (40 atoms, 75 k-points, 300-point k-mesh for the density of states, spin-polarised): 5.2 to 8.2 min each on 16 vCPUs (AMD EPYC).", "Of these, the runs added for the analysis of the shells (methods run: r²SCAN+U) used 83 vCPU-minutes.", "Of these, the runs added for the analysis of the band edges (methods run: r²SCAN+U) used 2.2 vCPU-hours.", "A calculation may also rest on runs that weren't added for it."]}}